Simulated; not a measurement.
{"formula": "SrCa4Pd5", "space_group": "P4/mmm", "property": "relaxed structure and formation energy", "method": {"name": "r²SCAN", "program": "dft", "known_error": "On alloys and other crystals with few anions or none in our tests, it missed measured formation enthalpies by 0.05 eV per atom and volumes by 1.5% on average. Its competing phases and elements may have used any of our builds. Put on one zero, their energies agreed within 0.13 meV per atom in nine of ten, but about one magnetic run in fifty ended in another state."}, "notes": ["A learned potential took the relaxation's first steps, and DFT finished it. No distortion of lower symmetry was looked for, except any that an order of spins or orbitals brings, so the crystal may be unstable against one.", "The hull is built from a list of measured and predicted phases of these elements, in the same method. Most of those were relaxed by a learned potential and then loosely by DFT, which in a few left the potential's cell as it was.", "In our tests the cohesive energies of 22 transition metals missed by 0.4 eV per atom on average, and a compound carries its elements' errors in proportion.", "The states at the Fermi level are averaged over about 0.1 eV.", "A label such as Ca1 counts that element's sites, in the structure's order.", "The formation energy is relative to fcc Sr (ferromagnetic in r²SCAN, unlike the real metal; the moments lower that metal by about 8 meV per Sr atom), fcc Ca and fcc Pd (ferromagnetic in r²SCAN, unlike the real metal; the moments lower that metal by about 10 meV per Pd atom).", "Our list of phases has no other structure of this formula, so none was compared."], "values": {"formation_energy_eV_per_atom": -0.631, "energy_above_hull_meV_per_atom": 29, "cohesive_energy_eV_per_atom": 3.69, "band_gap_eV": 0.0, "states_at_fermi_level_per_eV_per_atom": 0.33, "unenhanced_sommerfeld_coefficient_mJ_per_K2_per_mol_of_atoms": 0.77, "density_g_per_cm3": 5.82, "volume_Å3_per_atom": 22.24, "magnetic_order": "none", "dimensions_of_bonding": 3, "is_polar": false, "nearest_neighbours_Å": {"Ca–Pd": 2.99, "Sr–Pd": 3.22}, "neighbours": {"Sr": "8 Pd at 3.22 Å, 4 Sr at 3.55 Å and 2 Ca at 3.64 Å", "Ca1": "8 Pd (4 at 2.99 and 4 at 3.05 Å), 5 Ca (1 at 3.45 and 4 at 3.55 Å) and 1 Sr at 3.64 Å", "Ca2": "8 Pd (4 at 3.04 and 4 at 3.05 Å) and 6 Ca (1 at 3.45, 1 at 3.46 and 4 at 3.55 Å)", "Pd1": "8 Ca at 3.05 Å and 6 Pd (2 at 3.45 and 4 at 3.55 Å)", "Pd2": "4 Ca at 2.99 Å, 4 Sr at 3.22 Å and 5 Pd (1 at 3.35 and 4 at 3.55 Å)", "Pd3": "8 Ca (4 at 3.04 and 4 at 3.05 Å) and 6 Pd (1 at 3.35, 1 at 3.45 and 4 at 3.55 Å)"}, "lowest_mixture_of_other_formulas": [{"formula": "Sr2Ca3Pd4", "space_group": "P2_1/c", "share_of_atoms": 0.45, "formation_energy_eV_per_atom": -0.632, "structure_is_from": "Alexandria"}, {"formula": "CaPd", "space_group": "Cmcm", "share_of_atoms": 0.4, "formation_energy_eV_per_atom": -0.67, "structure_is_by_analogy": true}, {"formula": "CaPd2", "space_group": "Fd-3m", "share_of_atoms": 0.15, "formation_energy_eV_per_atom": -0.716, "structure_is_from": "the Materials Project"}], "energy_above_that_mixture_meV_per_atom": 29}, "structure": {"cell": {"a": 3.55, "c": 17.645}, "sites": [["Sr", "1a", 0, 0, 0], ["Ca", "2g", 0, 0, 0.2062], ["Ca", "2g", 0, 0, 0.402], ["Pd", "1d", 0.5, 0.5, 0.5], ["Pd", "2h", 0.5, 0.5, 0.1144], ["Pd", "2h", 0.5, 0.5, 0.3045]], "relaxed_in": "r²SCAN", "before_relaxation": {"source": "a calculated one from the Alexandria database", "space_group": "P4/mmm", "cell": {"a": 3.594, "c": 17.685}, "sites": [["Sr", "1a", 0, 0, 0], ["Ca", "2g", 0, 0, 0.2065], ["Ca", "2g", 0, 0, 0.4022], ["Pd", "1d", 0.5, 0.5, 0.5], ["Pd", "2h", 0.5, 0.5, 0.1143], ["Pd", "2h", 0.5, 0.5, 0.305]]}}, "notes_on_the_results": {"notes": ["The relaxed crystal is itself among the listed phases, one from Alexandria.", "No lower state came from starting with parallel spins."]}, "run_times": {"relaxation_and_ground_state": ["The learned potential PET-MAD, first guess at the structure, which DFT may not use (10 atoms): 10 s on 4 vCPUs (Intel Xeon).", "r²SCAN single point, 5 runs (10 atoms): from 10 s (144 k-points, light settings) to 22 s (392 k-points) on 4 vCPUs (AMD EPYC), summing to 79 s.", "r²SCAN relaxation (10 atoms, 256 k-points, 4 steps): 10 s on 16 vCPUs (AMD EPYC).", "r²SCAN single point with band energies (10 atoms, 256 k-points, bands at 130 k-points): 17 s on 16 vCPUs (AMD EPYC).", "Together these used 13 vCPU-minutes."]}}